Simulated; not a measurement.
{"formula": "NbC", "space_group": "P6_3/mmc", "property": "surface energy and work function", "of": {"face": "(1 0 -1 0)", "termination": "0.5 Nb (out of NbC), with C (out of NbC) at 0.91 Å, Nb (out of NbC) at 1.82 Å, Nb0.5C (out of NbC) at 2.73 Å and NbC at 3.64 Å beneath it as cut"}, "method": {"name": "r²SCAN on a slab", "program": "dft", "known_error": "In our r²SCAN tests, work functions were 0.2 eV too low on average and up to 0.7 (37 faces of 16 crystals), and five elements' mean surface energies within 21% of measurement; compounds' are untested."}, "notes": ["The surface stress is rough: in our test on one face of a metal, it went from 0.8 to 1.9 N/m with the mesh and the thickness.", "The cut isn't flat, but goes round some atoms.", "The cut breaks 48.6 Nb–Nb (3.15 to 3.19 Å) and 24.3 Nb–C (2.22 to 2.26 Å) bonds per nm², for the two new faces together.", "The slab is bare and stoichiometric. A learned potential (PET-OMat) chose its cut and starting positions, from which r²SCAN relaxed it. A reconstruction may have been missed, and no other thickness was tried."], "caution": "The crystal's structure or ground state is in some doubt; see the notes after the results.", "structure": {"cell": {"a": 3.152, "c": 15.662}, "sites": [["Nb", "2b", 0, 0, 0.25], ["Nb", "4f", "1/3", "2/3", 0.0838], ["C", "2a", 0, 0, 0], ["C", "4f", "1/3", "2/3", 0.6646]], "relaxed_in": "r²SCAN", "starting_structure": "a calculated one from the Open Quantum Materials Database", "slab": {"atoms": 48, "thickness_A": 10.9, "surface_cell": {"a": 3.15, "b": 15.66, "gamma": 90.0}}}, "values": {"surface_energy_J_per_m2": 2.15, "work_function_eV": 3.56, "tensile_surface_stress_averaged_over_directions_N_per_m": 2.3, "outer_atoms_move_out_from_slab_middle_A": {"Nb": -0.31}}, "measured": ["Measured on NbC (Fm-3m): mean surface energy 2.35 J/m².", "Measured on NbC (Fm-3m): work function 3.8 eV."], "ground_state": {"method": "r²SCAN", "program": "dft", "energy_above_hull_meV_per_atom": 24, "magnetic_order": "none"}, "notes_on_the_results": {"notes": ["The remaining notes are on the crystal's structure and ground state.", "Another structure of this formula, a measured one (COD 9008682) in space group Fm-3m, lies 17 meV per atom below the crystal."]}, "run_times": {"this_property": ["The learned potential PET-OMat, first guess at the structure, which DFT may not use (12 atoms): 8 s on 4 vCPUs (Intel Xeon).", "The learned potential PET-OMat, screening and relaxations of candidate slabs, 4 runs: from 39 s (at most 112 atoms, 1 face) to 2.0 min (at most 112 atoms, 13 faces) on 16 vCPUs, summing to 5.6 min.", "r²SCAN relaxation in a fixed cell, 3 runs (cell with vacuum): from 17 s (24 atoms, 84 k-points, 5 steps) to 2.5 min (48 atoms, 36 k-points, 6 steps) on 16 vCPUs, summing to 3.2 min.", "r²SCAN single point, 6 runs: from 15 s (24 atoms, 180 k-points, cell with vacuum) to 5.0 min (48 atoms, 72 k-points, cell with vacuum) on 16 vCPUs, summing to 7.1 min.", "Together these used 4.2 vCPU-hours.", "These runs were for 3 cuts of its faces together."]}}